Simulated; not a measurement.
{"series": "Loss of Br from MBr as a radical, in the gas", "what_changes": "the central atom, M", "about": "These values are gathered from the members' own records, and the series may have further members that aren't given here. A pair of members is compared in the methods that have both. The methods disagree on it if two put it in opposite orders, each by more than any stated margin, and it's otherwise too close to tell if one is within that margin. Signs are counted likewise. A percentage is null where the mean size is within the margin. Agreement between methods doesn't show that they're right.", "quantities": [{"quantity": "the reaction's enthalpy at 298 K, in kJ/mol", "methods_and_checks": [{"for": ["LiBr", "MgBr", "ZnBr", "CdBr", "BBr", "AlBr", "GaBr", "InBr", "CBr", "SiBr", "GeBr", "SnBr", "PbBr", "NBr", "PBr", "AsBr", "SbBr", "BiBr", "SBr", "SeBr", "TeBr"], "about": "Single points, in Gaussian bases, on PBE0-D3(BJ) structures, with shared vibrational and spin–orbit terms. CCSD(T) is in a triple-zeta basis, with MP2's correction to quadruple zeta. A member may never have been made. The check that follows covers only the members that are marked as within it. On 36 measured main-group bond enthalpies (nearly all to H, halogens or alkyls, and none of them to Ga or In), ωB97M-V is off by a mean of 10 kJ/mol (3.1%), and passes the marks that were set beforehand."}, {"for": ["ScBr", "YBr", "LaBr", "TiBr", "ZrBr", "HfBr", "VBr", "NbBr", "TaBr", "CrBr", "MoBr", "WBr", "MnBr", "ReBr", "FeBr", "RuBr", "CoBr", "RhBr", "IrBr", "NiBr", "PdBr", "PtBr", "CuBr", "AgBr", "AuBr"], "about": "Single points, in Gaussian bases, on PBE0-D3(BJ) structures, with shared vibrational and spin–orbit terms. CCSD(T) is in a triple-zeta basis, with MP2's correction to quadruple zeta. A member may never have been made. The check that follows covers only the members that are marked as within it. On 30 measured transition metals' bond enthalpies (nearly all to F, Cl or methyl, and none of them to Zr or Hf), ωB97M-V is off by a mean of 18 kJ/mol (4.8%), and passes the marks that were set beforehand."}], "members": [{"member": "LiBr", "ωB97M-V": 406.1, "PBE0-D3(BJ)": 395.8, "r²SCAN-D4": 406.6, "ωB97M(2)": 405.4, "CCSD(T)": 407.3}, {"member": "MgBr", "ωB97M-V": 233.5, "PBE0-D3(BJ)": 267.0, "r²SCAN-D4": 288.7, "ωB97M(2)": 255.4, "CCSD(T)": 249.6}, {"member": "ScBr", "note": "In ωB97M-V, ScBr is a mixture of spins (⟨S²⟩ is 0.44, against 0.00 for a pure singlet), and its energy isn't corrected for that. The methods disagree on the spin of ScBr: the triplet is lower in PBE0-D3(BJ) and r²SCAN-D4 and ωB97M(2). Every value is for the singlet. The DFT code warned of Sc in CCSD(T) (reference not lowest), so that method's value is less sure.", "ωB97M-V": 362.7, "PBE0-D3(BJ)": 385.1, "r²SCAN-D4": 415.2, "ωB97M(2)": 361.5, "CCSD(T)": 371.8}, {"member": "YBr", "note": "The DFT code warned of Y in CCSD(T) (reference not lowest), so that method's value is less sure.", "ωB97M-V": 430.8, "PBE0-D3(BJ)": 435.3, "r²SCAN-D4": 442.3, "ωB97M(2)": 444.9, "CCSD(T)": 445.5}, {"member": "LaBr", "note": "In ωB97M-V, LaBr is a mixture of spins (⟨S²⟩ is 0.40, against 0.00 for a pure singlet), and its energy isn't corrected for that. The methods disagree on the spin of LaBr: the triplet is lower in PBE0-D3(BJ) and r²SCAN-D4. Every value is for the singlet. In ωB97M-V, La is a mixture of spins (⟨S²⟩ is 0.86, against 0.75 for a pure doublet), and its energy isn't corrected for that. La has a degenerate ground state, whose spin–orbit lowering (about 10 kJ/mol to first order) is treated only roughly, and may be missed in part or wholly. Every method shares that error. The methods disagree on the spin of La: the quartet is lower in r²SCAN-D4. Every value is for the doublet.", "ωB97M-V": 429.1, "PBE0-D3(BJ)": 437.9, "r²SCAN-D4": 444.5, "ωB97M(2)": 432.2, "CCSD(T)": 426.7}, {"member": "TiBr", "note": "It's within the check. The methods disagree on the spin of Ti: the quintet is lower in r²SCAN-D4. Every value is for the triplet.", "ωB97M-V": 351.5, "PBE0-D3(BJ)": 396.9, "r²SCAN-D4": 430.2, "ωB97M(2)": 355.4, "CCSD(T)": 348.0}, {"member": "ZrBr", "note": "ZrBr has a degenerate ground state, whose spin–orbit lowering (about 7 kJ/mol to first order) is treated only roughly, and may be missed in part or wholly. Every method shares that error. In ωB97M-V the broken-symmetry doublet (a mixture of spins, with ⟨S²⟩ = 1.06 in ωB97M-V) of ZrBr is only 6 kJ/mol higher, which is too little to be sure of its spin. Zr has a degenerate ground state, whose spin–orbit lowering (about 9 kJ/mol to first order) is treated only roughly, and may be missed in part or wholly. Every method shares that error. The methods disagree on the spin of Zr: the quintet is lower in PBE0-D3(BJ) and r²SCAN-D4. Every value is for the triplet.", "ωB97M-V": 380.7, "PBE0-D3(BJ)": 424.1, "r²SCAN-D4": 433.1, "ωB97M(2)": 390.4, "CCSD(T)": 374.7}, {"member": "HfBr", "note": "HfBr has a degenerate ground state, whose spin–orbit lowering (about 18 kJ/mol to first order) is treated only roughly, and may be missed in part or wholly. Every method shares that error. Hf has a degenerate ground state, whose spin–orbit lowering (about 37 kJ/mol to first order) is treated only roughly, and may be missed in part or wholly. Every method shares that error. Its own record has more doubts.", "ωB97M-V": 386.8, "PBE0-D3(BJ)": 395.1, "r²SCAN-D4": 403.5, "ωB97M(2)": 401.4, "CCSD(T)": 403.1}, {"member": "VBr", "note": "It's within the check. The methods disagree on the spin of V: the sextet is lower in PBE0-D3(BJ) and r²SCAN-D4. Every value is for the quartet. CCSD(T) is unsure for VBr, whose T1 diagnostic is 0.050.", "ωB97M-V": 350.8, "PBE0-D3(BJ)": 398.2, "r²SCAN-D4": 421.3, "ωB97M(2)": 357.0, "CCSD(T)": 345.4}, {"member": "NbBr", "note": "Nb has a degenerate ground state, whose spin–orbit lowering (about 8 kJ/mol to first order) is treated only roughly, and may be missed in part or wholly. Every method shares that error.", "ωB97M-V": 365.7, "PBE0-D3(BJ)": 368.5, "r²SCAN-D4": 373.2, "ωB97M(2)": 379.1, "CCSD(T)": 374.7}, {"member": "TaBr", "note": "It's within the check. TaBr has a degenerate ground state, whose spin–orbit lowering (about 33 kJ/mol to first order) is treated only roughly, and may be missed in part or wholly. Every method shares that error. The methods disagree on the spin of TaBr: the quintet is lower in PBE0-D3(BJ) and r²SCAN-D4. Every value is for the triplet. Ta has a degenerate ground state, whose spin–orbit lowering (about 47 kJ/mol to first order) is treated only roughly, and may be missed in part or wholly. Every method shares that error.", "ωB97M-V": 321.8, "PBE0-D3(BJ)": 344.8, "r²SCAN-D4": 371.6, "ωB97M(2)": 337.9, "CCSD(T)": 334.7}, {"member": "CrBr", "note": "It's within the check. The DFT code warned of CrBr in CCSD(T) (reference not lowest), so that method's value is less sure.", "ωB97M-V": 317.8, "PBE0-D3(BJ)": 312.5, "r²SCAN-D4": 318.7, "ωB97M(2)": 328.6, "CCSD(T)": 324.5}, {"member": "MoBr", "note": "It's within the check.", "ωB97M-V": 311.3, "PBE0-D3(BJ)": 310.8, "r²SCAN-D4": 311.3, "ωB97M(2)": 318.5, "CCSD(T)": 309.8}, {"member": "WBr", "note": "It's within the check. In ωB97M-V the quintet of W is only 12 kJ/mol higher, which is too little to be sure of its spin.", "ωB97M-V": 342.3, "PBE0-D3(BJ)": 343.1, "r²SCAN-D4": 348.2, "ωB97M(2)": 357.6, "CCSD(T)": 342.6}, {"member": "MnBr", "note": "It's within the check.", "ωB97M-V": 260.8, "PBE0-D3(BJ)": 311.5, "r²SCAN-D4": 342.5, "ωB97M(2)": 293.8, "CCSD(T)": 279.3}, {"member": "ReBr", "note": "It's within the check. The methods disagree on the spin of ReBr: the septet is lower in PBE0-D3(BJ) and r²SCAN-D4 and ωB97M(2). Every value is for the quintet. Its own record has more doubts.", "ωB97M-V": 232.9, "PBE0-D3(BJ)": 255.1, "r²SCAN-D4": 268.2, "ωB97M(2)": 248.1, "CCSD(T)": 229.6}, {"member": "FeBr", "note": "It's within the check. ωB97M-V's reaction energy is 40 kJ/mol above CCSD(T)'s 252 (both electronic), so the main value is unsure. The methods disagree on the spin of FeBr: the sextet is lower in PBE0-D3(BJ) and r²SCAN-D4. Every value is for the quartet. CCSD(T) is unsure for FeBr, whose T1 diagnostic is 0.105.", "ωB97M-V": 276.3, "PBE0-D3(BJ)": 287.9, "r²SCAN-D4": 314.4, "ωB97M(2)": 290.3, "CCSD(T)": 236.2}, {"member": "RuBr", "note": "RuBr has a degenerate ground state, whose spin–orbit lowering (about 18 kJ/mol to first order) is treated only roughly, and may be missed in part or wholly. Every method shares that error. Ru has a degenerate ground state, whose spin–orbit lowering (about 17 kJ/mol to first order) is treated only roughly, and may be missed in part or wholly. Every method shares that error. The DFT code warned of RuBr in CCSD(T) (reference not lowest), so that method's value is less sure.", "ωB97M-V": 314.4, "PBE0-D3(BJ)": 300.6, "r²SCAN-D4": 307.2, "ωB97M(2)": 305.4, "CCSD(T)": 299.0}, {"member": "CoBr", "note": "It's within the check. CCSD(T) is unsure for CoBr, whose T1 diagnostic is 0.050.", "ωB97M-V": 290.2, "PBE0-D3(BJ)": 303.2, "r²SCAN-D4": 329.7, "ωB97M(2)": 313.5, "CCSD(T)": 270.0}, {"member": "RhBr", "note": "ωB97M-V's reaction energy is 32 kJ/mol below CCSD(T)'s 356 (both electronic), so the main value is unsure. RhBr has a degenerate ground state, whose spin–orbit lowering (about 14 kJ/mol to first order) is treated only roughly, and may be missed in part or wholly. Every method shares that error. In ωB97M-V, Rh is a mixture of spins (⟨S²⟩ is 0.85, against 0.75 for a pure doublet), and its energy isn't corrected for that. Rh has a degenerate ground state, whose spin–orbit lowering (about 13 kJ/mol to first order) is treated only roughly, and may be missed in part or wholly. Every method shares that error. The methods disagree on the spin of Rh: the quartet is lower in PBE0-D3(BJ) and r²SCAN-D4 and ωB97M(2). Every value is for the doublet. The DFT code warned of Rh in CCSD(T) (excited root, other roots), so that method's value is less sure. Its own record has more doubts.", "ωB97M-V": 310.0, "PBE0-D3(BJ)": 331.2, "r²SCAN-D4": 345.4, "ωB97M(2)": 330.9, "CCSD(T)": 342.4}, {"member": "IrBr", "note": "IrBr has a degenerate ground state, whose spin–orbit lowering (about 64 kJ/mol to first order) is treated only roughly, and may be missed in part or wholly. Every method shares that error. Ir has a degenerate ground state, whose spin–orbit lowering (about 64 kJ/mol to first order) is treated only roughly, and may be missed in part or wholly. Every method shares that error.", "ωB97M-V": 287.1, "PBE0-D3(BJ)": 296.6, "r²SCAN-D4": 310.7, "ωB97M(2)": 297.9, "CCSD(T)": 275.5}, {"member": "NiBr", "note": "It's within the check. The methods disagree on the spin of Ni: the broken-symmetry singlet (a mixture of spins, with ⟨S²⟩ = 1.00 in ωB97M-V) is lower in ωB97M(2). Every value is for the triplet.", "ωB97M-V": 318.0, "PBE0-D3(BJ)": 320.1, "r²SCAN-D4": 323.4, "ωB97M(2)": 355.8, "CCSD(T)": 310.9}, {"member": "PdBr", "ωB97M-V": 219.3, "PBE0-D3(BJ)": 246.4, "r²SCAN-D4": 270.7, "ωB97M(2)": 232.7, "CCSD(T)": 234.4}, {"member": "PtBr", "note": "PtBr has a degenerate ground state, whose spin–orbit lowering (about 24 kJ/mol to first order) is treated only roughly, and may be missed in part or wholly. Every method shares that error. Pt has a degenerate ground state, whose spin–orbit lowering (about 50 kJ/mol to first order) is treated only roughly, and may be missed in part or wholly. Every method shares that error. In ωB97M-V the broken-symmetry singlet (a mixture of spins, with ⟨S²⟩ = 0.64 in ωB97M-V) of Pt is only 10 kJ/mol higher, which is too little to be sure of its spin. The DFT code warned of PtBr in CCSD(T) (reference not lowest), so that method's value is less sure. Its own record has more doubts.", "ωB97M-V": 248.9, "PBE0-D3(BJ)": 259.6, "r²SCAN-D4": 281.6, "ωB97M(2)": 260.1, "CCSD(T)": 257.9}, {"member": "CuBr", "note": "It's within the check. The DFT code warned of Cu in CCSD(T) (reference not lowest), so that method's value is less sure.", "ωB97M-V": 320.3, "PBE0-D3(BJ)": 313.6, "r²SCAN-D4": 327.4, "ωB97M(2)": 324.1, "CCSD(T)": 321.7}, {"member": "AgBr", "note": "It's within the check.", "ωB97M-V": 279.6, "PBE0-D3(BJ)": 269.3, "r²SCAN-D4": 276.6, "ωB97M(2)": 276.2, "CCSD(T)": 270.0}, {"member": "AuBr", "ωB97M-V": 248.1, "PBE0-D3(BJ)": 253.7, "r²SCAN-D4": 266.6, "ωB97M(2)": 256.7, "CCSD(T)": 251.3}, {"member": "ZnBr", "note": "It's within the check.", "ωB97M-V": 152.1, "PBE0-D3(BJ)": 172.3, "r²SCAN-D4": 184.5, "ωB97M(2)": 162.8, "CCSD(T)": 155.3}, {"member": "CdBr", "note": "It's within the check.", "ωB97M-V": 147.1, "PBE0-D3(BJ)": 158.3, "r²SCAN-D4": 169.1, "ωB97M(2)": 148.5, "CCSD(T)": 133.0}, {"member": "BBr", "ωB97M-V": 424.0, "PBE0-D3(BJ)": 427.7, "r²SCAN-D4": 430.1, "ωB97M(2)": 426.7, "CCSD(T)": 420.6}, {"member": "AlBr", "ωB97M-V": 439.8, "PBE0-D3(BJ)": 432.0, "r²SCAN-D4": 435.9, "ωB97M(2)": 442.3, "CCSD(T)": 432.3}, {"member": "GaBr", "ωB97M-V": 392.8, "PBE0-D3(BJ)": 401.9, "r²SCAN-D4": 408.5, "ωB97M(2)": 403.4, "CCSD(T)": 399.4}, {"member": "InBr", "note": "In has a degenerate ground state, whose spin–orbit lowering (about 19 kJ/mol to first order) is treated only roughly, and may be missed in part or wholly. Every method shares that error.", "ωB97M-V": 363.7, "PBE0-D3(BJ)": 373.0, "r²SCAN-D4": 379.5, "ωB97M(2)": 373.7, "CCSD(T)": 370.6}, {"member": "CBr", "note": "It's within the check.", "ωB97M-V": 323.2, "PBE0-D3(BJ)": 347.2, "r²SCAN-D4": 349.1, "ωB97M(2)": 323.0, "CCSD(T)": 323.4}, {"member": "SiBr", "note": "It's within the check.", "ωB97M-V": 360.1, "PBE0-D3(BJ)": 367.7, "r²SCAN-D4": 370.9, "ωB97M(2)": 359.2, "CCSD(T)": 353.5}, {"member": "GeBr", "note": "It's within the check.", "ωB97M-V": 324.7, "PBE0-D3(BJ)": 339.2, "r²SCAN-D4": 346.5, "ωB97M(2)": 332.1, "CCSD(T)": 326.5}, {"member": "SnBr", "note": "It's within the check. SnBr has a degenerate ground state, whose spin–orbit lowering (about 14 kJ/mol to first order) is treated only roughly, and may be missed in part or wholly. Every method shares that error. Sn has a degenerate ground state, whose spin–orbit lowering (about 31 kJ/mol to first order) is treated only roughly, and may be missed in part or wholly. Every method shares that error.", "ωB97M-V": 303.9, "PBE0-D3(BJ)": 316.1, "r²SCAN-D4": 322.3, "ωB97M(2)": 311.0, "CCSD(T)": 305.6}, {"member": "PbBr", "note": "It's within the check. PbBr has a degenerate ground state, whose spin–orbit lowering (about 41 kJ/mol to first order) is treated only roughly, and may be missed in part or wholly. Every method shares that error. Pb has a degenerate ground state, whose spin–orbit lowering (about 110 kJ/mol to first order) is treated only roughly, and may be missed in part or wholly. Every method shares that error.", "ωB97M-V": 253.4, "PBE0-D3(BJ)": 266.1, "r²SCAN-D4": 271.2, "ωB97M(2)": 260.3, "CCSD(T)": 256.6}, {"member": "NBr", "ωB97M-V": 206.4, "PBE0-D3(BJ)": 231.0, "r²SCAN-D4": 235.5, "ωB97M(2)": 199.3, "CCSD(T)": 195.5}, {"member": "PBr", "note": "It's within the check.", "ωB97M-V": 267.4, "PBE0-D3(BJ)": 282.7, "r²SCAN-D4": 286.3, "ωB97M(2)": 260.4, "CCSD(T)": 252.8}, {"member": "AsBr", "note": "It's within the check.", "ωB97M-V": 248.1, "PBE0-D3(BJ)": 265.1, "r²SCAN-D4": 271.2, "ωB97M(2)": 251.4, "CCSD(T)": 240.0}, {"member": "SbBr", "note": "It's within the check.", "ωB97M-V": 249.4, "PBE0-D3(BJ)": 263.2, "r²SCAN-D4": 267.0, "ωB97M(2)": 252.6, "CCSD(T)": 242.3}, {"member": "BiBr", "note": "BiBr has a degenerate ground state, whose spin–orbit lowering (about 33 kJ/mol to first order) is treated only roughly, and may be missed in part or wholly. Every method shares that error.", "ωB97M-V": 244.4, "PBE0-D3(BJ)": 257.6, "r²SCAN-D4": 259.1, "ωB97M(2)": 247.7, "CCSD(T)": 239.4}, {"member": "SBr", "ωB97M-V": 241.3, "PBE0-D3(BJ)": 255.0, "r²SCAN-D4": 259.4, "ωB97M(2)": 238.1, "CCSD(T)": 229.8}, {"member": "SeBr", "note": "It's within the check.", "ωB97M-V": 215.1, "PBE0-D3(BJ)": 235.9, "r²SCAN-D4": 239.5, "ωB97M(2)": 222.8, "CCSD(T)": 214.2}, {"member": "TeBr", "note": "It's within the check. TeBr has a degenerate ground state, whose spin–orbit lowering (about 23 kJ/mol to first order) is treated only roughly, and may be missed in part or wholly. Every method shares that error. Te has a degenerate ground state, whose spin–orbit lowering (about 27 kJ/mol to first order) is treated only roughly, and may be missed in part or wholly. Every method shares that error.", "ωB97M-V": 210.7, "PBE0-D3(BJ)": 229.2, "r²SCAN-D4": 229.2, "ωB97M(2)": 218.8, "CCSD(T)": 211.3}], "agreement": {"margin": 4.0, "all methods": {"on_each_member's_sign": {"agree": 46, "disagree": 0}, "on_each_pair's_order": {"agree": 864, "disagree": 92, "too_close_to_tell": 79}}, "PBE0-D3(BJ) against ωB97M-V": {"on_each_member's_sign": {"agree": 46, "disagree": 0}, "on_each_pair's_order": {"agree": 937, "disagree": 31, "too_close_to_tell": 67}, "mean_difference": 13.5, "mean_absolute_difference_as_percent_of_the_mean_size": 5.2, "mean_absolute_difference_in_changes_between_members_as_percent_of_their_mean_size": 19.6}, "r²SCAN-D4 against ωB97M-V": {"on_each_member's_sign": {"agree": 46, "disagree": 0}, "on_each_pair's_order": {"agree": 904, "disagree": 63, "too_close_to_tell": 68}, "mean_difference": 24.4, "mean_absolute_difference_as_percent_of_the_mean_size": 8.2, "mean_absolute_difference_in_changes_between_members_as_percent_of_their_mean_size": 27.7}, "ωB97M(2) against ωB97M-V": {"on_each_member's_sign": {"agree": 46, "disagree": 0}, "on_each_pair's_order": {"agree": 958, "disagree": 13, "too_close_to_tell": 64}, "mean_difference": 8.27, "mean_absolute_difference_as_percent_of_the_mean_size": 3.2, "mean_absolute_difference_in_changes_between_members_as_percent_of_their_mean_size": 12.4}, "CCSD(T) against ωB97M-V": {"on_each_member's_sign": {"agree": 46, "disagree": 0}, "on_each_pair's_order": {"agree": 953, "disagree": 26, "too_close_to_tell": 56}, "mean_difference": -0.559, "mean_absolute_difference_as_percent_of_the_mean_size": 2.9, "mean_absolute_difference_in_changes_between_members_as_percent_of_their_mean_size": 15.7}}}, {"quantity": "the length of the bond that breaks, in Å", "methods_and_checks": ["Relaxed in PBE0-D3(BJ), in the DFT code. On 33 measured gas-phase bond lengths, PBE0-D3(BJ) is off by a mean of 0.009 Å (0.5%), and passes the marks that were set beforehand."], "members": [{"member": "LiBr", "PBE0-D3(BJ)": 2.17}, {"member": "MgBr", "PBE0-D3(BJ)": 2.363}, {"member": "ScBr", "PBE0-D3(BJ)": 2.406}, {"member": "YBr", "PBE0-D3(BJ)": 2.537}, {"member": "LaBr", "PBE0-D3(BJ)": 2.67}, {"member": "TiBr", "PBE0-D3(BJ)": 2.403}, {"member": "ZrBr", "PBE0-D3(BJ)": 2.498}, {"member": "HfBr", "PBE0-D3(BJ)": 2.442}, {"member": "VBr", "PBE0-D3(BJ)": 2.371}, {"member": "NbBr", "PBE0-D3(BJ)": 2.437}, {"member": "TaBr", "PBE0-D3(BJ)": 2.397}, {"member": "CrBr", "PBE0-D3(BJ)": 2.339}, {"member": "MoBr", "PBE0-D3(BJ)": 2.434}, {"member": "WBr", "PBE0-D3(BJ)": 2.409}, {"member": "MnBr", "PBE0-D3(BJ)": 2.381}, {"member": "ReBr", "PBE0-D3(BJ)": 2.319}, {"member": "FeBr", "PBE0-D3(BJ)": 2.243}, {"member": "RuBr", "PBE0-D3(BJ)": 2.391}, {"member": "CoBr", "PBE0-D3(BJ)": 2.208}, {"member": "RhBr", "PBE0-D3(BJ)": 2.385}, {"member": "IrBr", "PBE0-D3(BJ)": 2.28}, {"member": "NiBr", "PBE0-D3(BJ)": 2.182}, {"member": "PdBr", "PBE0-D3(BJ)": 2.358}, {"member": "PtBr", "PBE0-D3(BJ)": 2.266}, {"member": "CuBr", "PBE0-D3(BJ)": 2.176}, {"member": "AgBr", "PBE0-D3(BJ)": 2.406}, {"member": "AuBr", "PBE0-D3(BJ)": 2.335}, {"member": "ZnBr", "PBE0-D3(BJ)": 2.284}, {"member": "CdBr", "PBE0-D3(BJ)": 2.491}, {"member": "BBr", "PBE0-D3(BJ)": 1.889}, {"member": "AlBr", "PBE0-D3(BJ)": 2.313}, {"member": "GaBr", "PBE0-D3(BJ)": 2.367}, {"member": "InBr", "PBE0-D3(BJ)": 2.56}, {"member": "CBr", "PBE0-D3(BJ)": 1.812}, {"member": "SiBr", "PBE0-D3(BJ)": 2.229}, {"member": "GeBr", "PBE0-D3(BJ)": 2.321}, {"member": "SnBr", "PBE0-D3(BJ)": 2.514}, {"member": "PbBr", "PBE0-D3(BJ)": 2.6}, {"member": "NBr", "PBE0-D3(BJ)": 1.768}, {"member": "PBr", "PBE0-D3(BJ)": 2.171}, {"member": "AsBr", "PBE0-D3(BJ)": 2.292}, {"member": "SbBr", "PBE0-D3(BJ)": 2.485}, {"member": "BiBr", "PBE0-D3(BJ)": 2.574}, {"member": "SBr", "PBE0-D3(BJ)": 2.119}, {"member": "SeBr", "PBE0-D3(BJ)": 2.261}, {"member": "TeBr", "PBE0-D3(BJ)": 2.456}]}]}